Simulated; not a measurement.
{"formula": "BaZn2Al2", "space_group": "I4/mmm", "property": "plasma frequency and Fermi velocity", "method": {"name": "r²SCAN", "program": "The DFT code and BoltzTraP2 26.3.1", "known_error": "In our tests on 28 metals, its plasma frequencies missed the measured ones by 13% in the median and were mostly too high, most of all in the magnets Fe and FeSn, at 1.7 and 2.6 times the measured."}, "notes": ["BoltzTraP2 interpolated the bands from 180 irreducible k-points. The sums over the Fermi surface are at 300 K, without spin–orbit coupling. The plasma frequency is Drude's, unscreened. All electrons are taken to have one mean free path λ, which isn't calculated. Correlations that make electrons heavier are left out."], "values": {"plasma_frequency_eV": 5.26, "rms_fermi_velocity_1e5_m_per_s": 7.7, "resistivity_times_mean_free_path_1e-16_ohm_m2": 14.2, "lowest_plasma_frequency_eV": 4.3, "highest_plasma_frequency_eV": 5.68, "resistivity_times_mean_free_path_along_best_axis_1e-16_ohm_m2": 12.2, "resistivity_times_mean_free_path_along_worst_axis_1e-16_ohm_m2": 21.1}, "structure": {"cell": {"a": 4.362, "c": 11.664}, "sites": [["Ba", "2a", 0, 0, 0], ["Zn", "4e", 0, 0, 0.3798], ["Al", "4d", 0, 0.5, 0.25]], "relaxed_in": "r²SCAN", "starting_structure": "a calculated one from the Open Quantum Materials Database"}, "ground_state": {"method": "r²SCAN", "program": "dft", "energy_above_hull_meV_per_atom": 3, "magnetic_order": "none"}, "notes_on_the_results": {"notes": ["The plasma frequency is 5.68 eV in the ab plane and 4.30 along c, with a root mean square of 5.26. On their own k-mesh, these sums have 0.40 states per eV and atom at the Fermi level.", "The resistivity times λ is 12.2 × 10⁻¹⁶ Ω m² in the ab plane and 21.1 along c, with a harmonic mean of 14.2."]}, "run_times": {"this_property": ["r²SCAN single point with band energies, 3 runs (5 atoms, 400 k-points): from 12 s (bands at 87 k-points) to 22 s (bands at 320 k-points) on 4 vCPUs (AMD EPYC), summing to 50 s.", "BoltzTraP2, band interpolation and Boltzmann transport, 2 runs (5 atoms, 3 bands): 8 s (87 irreducible k-points) and 9 s (180 irreducible k-points) on 4 vCPUs (Intel Xeon).", "Together these used 4.5 vCPU-minutes."]}}